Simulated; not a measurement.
{"series": "Guests put into the same voids of amorphous Ni₅₀Ta₅₀", "what_changes": "the guest", "about": "These values are gathered from the members' own records, and the series may have further members that aren't given here. A pair of members is compared in the methods that have both. The methods disagree on it if two put it in opposite orders, each by more than any stated margin, and it's otherwise too close to tell if one is within that margin. Signs are counted likewise. A percentage is null where the mean size is within the margin. Agreement between methods doesn't show that they're right.", "quantities": [{"quantity": "the mean solution energy of an extra atom that was put into a void, against its element, in eV", "methods_and_checks": ["Plane-wave PAW DFT, on paths that a learned potential proposed, in cells of 100 to 120 atoms that learned potentials quenched. The other methods are single points on them, and PBEsol's and RPBE's are scaled to their own volumes. This missed its check. In 16 scored cases in glasses of metals alone, the main method's mean barrier was on average 48% from the measured activation energy of diffusion (Hahn et al., 1987; Dörner and Mehrer, 1991; Sharma et al., 1994; Faupel et al., 2003; Rigoni et al., 2024), and too low in all, where our mark was 20%. So these single hops' barriers and rates shouldn't be taken for those of long-range diffusion. Changes between guests in one glass were off by a mean of 0.18 eV, or 65% of their measured size, and 8 of the 8 over 0.3 eV had the right sign. Ag's mean barrier in CuZr was 32% over a doubtful measurement that we had set aside beforehand. No solution energy was checked. Sites differ, so in nitrides and carbides a case's mean solution energy has a standard error of about 0.24 eV (34% of its typical size), and its mean barrier one of 0.23 eV (18%). In other hosts those are 0.16 eV (26%) and 0.18 eV (16%)."], "members": [{"member": "Li", "note": "In 3 of 6 places it took a host atom's site.", "r²SCAN": 1.2, "PBEsol": 1.16, "RPBE": 1.1}, {"member": "Be", "note": "In 1 of 6 places it took a host atom's site.", "r²SCAN": -0.13, "PBEsol": -0.11, "RPBE": -0.12}, {"member": "B", "r²SCAN": -0.99, "PBEsol": -0.98, "RPBE": -0.9}, {"member": "Na", "note": "In 5 of 6 places it took a host atom's site.", "r²SCAN": 3.26, "PBEsol": 3.34, "RPBE": 3.24}, {"member": "Al", "note": "In 4 of 6 places it took a host atom's site.", "r²SCAN": -0.03, "PBEsol": 0.0, "RPBE": -0.02}, {"member": "Si", "note": "In 2 of 6 places it took a host atom's site. Its record has doubts on 2 of 6 places.", "r²SCAN": -0.68, "PBEsol": -0.83, "RPBE": -0.64}, {"member": "P", "r²SCAN": -1.56, "PBEsol": -1.65, "RPBE": -1.38}, {"member": "K", "note": "In 4 of 6 places it took a host atom's site.", "r²SCAN": 6.1, "PBEsol": 5.88, "RPBE": 6.03}, {"member": "Ti", "note": "In 6 of 6 places it took a host atom's site.", "PBEsol": 0.18}, {"member": "V", "note": "In 6 of 6 places it took a host atom's site.", "PBEsol": 0.66}, {"member": "Cr"}, {"member": "Mn"}, {"member": "Fe"}, {"member": "Co"}, {"member": "Ni", "note": "In 2 of 6 places it took a host atom's site. Its record has doubts on 1 of 6 places.", "r²SCAN": -0.03, "PBEsol": -0.12, "RPBE": -0.09}, {"member": "Cu", "note": "In 4 of 6 places it took a host atom's site. Its record has doubts on 1 of 6 places.", "r²SCAN": 0.71, "PBEsol": 0.64, "RPBE": 0.66}, {"member": "Zn", "note": "In 4 of 6 places it took a host atom's site.", "r²SCAN": 0.68, "PBEsol": 0.67, "RPBE": 0.75}, {"member": "Ga", "note": "In 4 of 6 places it took a host atom's site. Its record has doubts on 1 of 6 places.", "r²SCAN": -0.01, "RPBE": 0.11}, {"member": "Ge", "note": "In 4 of 6 places it took a host atom's site.", "r²SCAN": -0.04, "PBEsol": -0.21, "RPBE": 0.0}, {"member": "Y", "note": "In 2 of 6 places it took a host atom's site. Its record has doubts on 1 of 6 places.", "r²SCAN": 1.73, "PBEsol": 1.55, "RPBE": 1.49}, {"member": "Zr", "note": "In 4 of 6 places it took a host atom's site.", "r²SCAN": 0.71, "PBEsol": 0.62, "RPBE": 0.62}, {"member": "Nb", "note": "In 5 of 6 places it took a host atom's site. Its record has doubts on 2 of 6 places.", "PBEsol": 0.55, "RPBE": 0.54}, {"member": "Mo", "note": "In 6 of 6 places it took a host atom's site.", "r²SCAN": 0.86, "PBEsol": 0.82, "RPBE": 0.8}, {"member": "Ru", "note": "In 6 of 6 places it took a host atom's site.", "r²SCAN": -0.17, "PBEsol": -0.06, "RPBE": -0.1}, {"member": "Rh", "note": "In 5 of 6 places it took a host atom's site. Its record has doubts on 1 of 6 places.", "r²SCAN": -0.55, "PBEsol": -0.49, "RPBE": -0.49}, {"member": "Pd", "note": "In 4 of 6 places it took a host atom's site.", "r²SCAN": 0.15, "RPBE": 0.12}, {"member": "Ag", "note": "In 6 of 6 places it took a host atom's site.", "PBEsol": 1.44}, {"member": "In", "note": "In 6 of 6 places it took a host atom's site.", "r²SCAN": 1.1, "PBEsol": 1.07, "RPBE": 1.22}, {"member": "Sn", "note": "In 5 of 6 places it took a host atom's site. Its record has doubts on 1 of 6 places.", "r²SCAN": 0.76, "PBEsol": 0.73, "RPBE": 0.84}, {"member": "Sb", "note": "In 6 of 6 places it took a host atom's site. Its record has doubts on 1 of 6 places.", "r²SCAN": 0.54, "PBEsol": 0.37, "RPBE": 0.55}, {"member": "La", "note": "In 4 of 6 places it took a host atom's site.", "r²SCAN": 2.78, "PBEsol": 2.49, "RPBE": 2.5}, {"member": "Hf", "note": "In 5 of 6 places it took a host atom's site.", "r²SCAN": 0.27, "PBEsol": 0.18, "RPBE": 0.2}, {"member": "Ta", "note": "In 5 of 6 places it took a host atom's site. Its record has doubts on 1 of 6 places.", "r²SCAN": 0.89, "PBEsol": 0.85, "RPBE": 0.82}, {"member": "W", "note": "In 6 of 6 places it took a host atom's site.", "r²SCAN": 1.31, "PBEsol": 1.22}, {"member": "Re", "note": "In 5 of 6 places it took a host atom's site.", "r²SCAN": 0.5, "PBEsol": 0.54, "RPBE": 0.5}, {"member": "Ir", "note": "In 4 of 6 places it took a host atom's site.", "r²SCAN": -0.69, "PBEsol": -0.56, "RPBE": -0.6}, {"member": "Pt", "note": "In 5 of 6 places it took a host atom's site.", "r²SCAN": -0.9, "PBEsol": -0.82, "RPBE": -0.81}, {"member": "Au", "note": "In 5 of 6 places it took a host atom's site. Its record has doubts on 1 of 6 places.", "r²SCAN": 0.48, "PBEsol": 0.39, "RPBE": 0.47}, {"member": "Bi", "note": "In 5 of 6 places it took a host atom's site.", "r²SCAN": 2.53, "PBEsol": 2.33, "RPBE": 2.45}]}, {"quantity": "the mean barrier of the lowest single hop that was found from where it came to rest, in eV", "methods_and_checks": ["Plane-wave PAW DFT, on paths that a learned potential proposed, in cells of 100 to 120 atoms that learned potentials quenched. The other methods are single points on them, and PBEsol's and RPBE's are scaled to their own volumes. This missed its check. In 16 scored cases in glasses of metals alone, the main method's mean barrier was on average 48% from the measured activation energy of diffusion (Hahn et al., 1987; Dörner and Mehrer, 1991; Sharma et al., 1994; Faupel et al., 2003; Rigoni et al., 2024), and too low in all, where our mark was 20%. So these single hops' barriers and rates shouldn't be taken for those of long-range diffusion. Changes between guests in one glass were off by a mean of 0.18 eV, or 65% of their measured size, and 8 of the 8 over 0.3 eV had the right sign. Ag's mean barrier in CuZr was 32% over a doubtful measurement that we had set aside beforehand. No solution energy was checked. Sites differ, so in nitrides and carbides a case's mean solution energy has a standard error of about 0.24 eV (34% of its typical size), and its mean barrier one of 0.23 eV (18%). In other hosts those are 0.16 eV (26%) and 0.18 eV (16%)."], "members": [{"member": "Li", "note": "In 3 of 6 places it took a host atom's site.", "r²SCAN": 1.16, "PBEsol": 1.18, "RPBE": 1.11}, {"member": "Be", "note": "In 1 of 6 places it took a host atom's site.", "r²SCAN": 1.27, "PBEsol": 1.24, "RPBE": 1.16}, {"member": "B", "r²SCAN": 1.09, "PBEsol": 1.1, "RPBE": 1.06}, {"member": "Na", "note": "In 5 of 6 places it took a host atom's site.", "r²SCAN": 1.65, "PBEsol": 1.65, "RPBE": 1.47}, {"member": "Al", "note": "In 4 of 6 places it took a host atom's site.", "r²SCAN": 1.13, "PBEsol": 1.14, "RPBE": 1.06}, {"member": "Si", "note": "In 2 of 6 places it took a host atom's site. Its record has doubts on 2 of 6 places.", "r²SCAN": 1.13, "PBEsol": 1.13, "RPBE": 1.03}, {"member": "P", "r²SCAN": 1.23, "RPBE": 1.12}, {"member": "K", "note": "In 4 of 6 places it took a host atom's site.", "r²SCAN": 1.32, "PBEsol": 1.4, "RPBE": 1.3}, {"member": "Ti", "note": "In 6 of 6 places it took a host atom's site.", "r²SCAN": 1.61, "RPBE": 1.41}, {"member": "V", "note": "In 6 of 6 places it took a host atom's site.", "r²SCAN": 1.26, "PBEsol": 1.22, "RPBE": 1.13}, {"member": "Cr"}, {"member": "Mn"}, {"member": "Fe"}, {"member": "Co"}, {"member": "Ni", "note": "In 2 of 6 places it took a host atom's site. Its record has doubts on 1 of 6 places.", "r²SCAN": 1.37, "PBEsol": 1.36, "RPBE": 1.3}, {"member": "Cu", "note": "In 4 of 6 places it took a host atom's site. Its record has doubts on 1 of 6 places.", "r²SCAN": 1.45, "PBEsol": 1.43, "RPBE": 1.33}, {"member": "Zn", "note": "In 4 of 6 places it took a host atom's site.", "r²SCAN": 1.12, "PBEsol": 1.11, "RPBE": 1.02}, {"member": "Ga", "note": "In 4 of 6 places it took a host atom's site. Its record has doubts on 1 of 6 places.", "r²SCAN": 1.25, "RPBE": 1.07}, {"member": "Ge", "note": "In 4 of 6 places it took a host atom's site.", "r²SCAN": 1.25, "PBEsol": 1.21, "RPBE": 1.1}, {"member": "Y", "note": "In 2 of 6 places it took a host atom's site. Its record has doubts on 1 of 6 places.", "r²SCAN": 1.91, "PBEsol": 1.89, "RPBE": 1.79}, {"member": "Zr", "note": "In 4 of 6 places it took a host atom's site.", "r²SCAN": 1.58, "PBEsol": 1.54, "RPBE": 1.39}, {"member": "Nb", "note": "In 5 of 6 places it took a host atom's site. Its record has doubts on 2 of 6 places.", "r²SCAN": 1.55, "PBEsol": 1.51, "RPBE": 1.38}, {"member": "Mo", "note": "In 6 of 6 places it took a host atom's site.", "r²SCAN": 1.49, "PBEsol": 1.42, "RPBE": 1.31}, {"member": "Ru", "note": "In 6 of 6 places it took a host atom's site.", "PBEsol": 1.65, "RPBE": 1.48}, {"member": "Rh", "note": "In 5 of 6 places it took a host atom's site. Its record has doubts on 1 of 6 places.", "r²SCAN": 1.72, "PBEsol": 1.72}, {"member": "Pd", "note": "In 4 of 6 places it took a host atom's site.", "r²SCAN": 1.46, "PBEsol": 1.45, "RPBE": 1.26}, {"member": "Ag", "note": "In 6 of 6 places it took a host atom's site.", "r²SCAN": 1.59, "PBEsol": 1.62, "RPBE": 1.46}, {"member": "In", "note": "In 6 of 6 places it took a host atom's site.", "r²SCAN": 1.81, "PBEsol": 1.82, "RPBE": 1.66}, {"member": "Sn", "note": "In 5 of 6 places it took a host atom's site. Its record has doubts on 1 of 6 places.", "r²SCAN": 1.68, "PBEsol": 1.69, "RPBE": 1.54}, {"member": "Sb", "note": "In 6 of 6 places it took a host atom's site. Its record has doubts on 1 of 6 places.", "r²SCAN": 1.96, "PBEsol": 2.0, "RPBE": 1.82}, {"member": "La", "note": "In 4 of 6 places it took a host atom's site.", "r²SCAN": 1.77, "PBEsol": 1.78, "RPBE": 1.65}, {"member": "Hf", "note": "In 5 of 6 places it took a host atom's site.", "r²SCAN": 1.71, "PBEsol": 1.69, "RPBE": 1.55}, {"member": "Ta", "note": "In 5 of 6 places it took a host atom's site. Its record has doubts on 1 of 6 places.", "r²SCAN": 1.32, "PBEsol": 1.27, "RPBE": 1.17}, {"member": "W", "note": "In 6 of 6 places it took a host atom's site.", "r²SCAN": 1.32, "PBEsol": 1.27, "RPBE": 1.18}, {"member": "Re", "note": "In 5 of 6 places it took a host atom's site.", "r²SCAN": 1.36, "PBEsol": 1.34, "RPBE": 1.21}, {"member": "Ir", "note": "In 4 of 6 places it took a host atom's site.", "r²SCAN": 1.83, "PBEsol": 1.84, "RPBE": 1.61}, {"member": "Pt", "note": "In 5 of 6 places it took a host atom's site.", "PBEsol": 2.11, "RPBE": 1.87}, {"member": "Au", "note": "In 5 of 6 places it took a host atom's site. Its record has doubts on 1 of 6 places.", "r²SCAN": 2.15, "PBEsol": 2.15, "RPBE": 1.94}, {"member": "Bi", "note": "In 5 of 6 places it took a host atom's site.", "r²SCAN": 1.61, "PBEsol": 1.63, "RPBE": 1.48}]}, {"quantity": "the mean energy at that hop's top, against the guest's element, in eV", "methods_and_checks": ["Plane-wave PAW DFT, on paths that a learned potential proposed, in cells of 100 to 120 atoms that learned potentials quenched. The other methods are single points on them, and PBEsol's and RPBE's are scaled to their own volumes. This missed its check. In 16 scored cases in glasses of metals alone, the main method's mean barrier was on average 48% from the measured activation energy of diffusion (Hahn et al., 1987; Dörner and Mehrer, 1991; Sharma et al., 1994; Faupel et al., 2003; Rigoni et al., 2024), and too low in all, where our mark was 20%. So these single hops' barriers and rates shouldn't be taken for those of long-range diffusion. Changes between guests in one glass were off by a mean of 0.18 eV, or 65% of their measured size, and 8 of the 8 over 0.3 eV had the right sign. Ag's mean barrier in CuZr was 32% over a doubtful measurement that we had set aside beforehand. No solution energy was checked. Sites differ, so in nitrides and carbides a case's mean solution energy has a standard error of about 0.24 eV (34% of its typical size), and its mean barrier one of 0.23 eV (18%). In other hosts those are 0.16 eV (26%) and 0.18 eV (16%)."]}]}